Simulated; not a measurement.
{"formula": "Ba3PuTi2O9", "space_group": "P-3m1", "property": "magnetic ground state among collinear orders", "method": {"name": "r²SCAN+U (U = 1 eV on Pu and 1.4 eV on Ti)", "program": "dft", "known_error": "Our tests don't give its error for the magnetic order of a compound of Np or Pu, and it can choose the wrong order, or give one to a crystal that really has none."}, "notes": ["The moments are spins alone, and a site's is that within a sphere whose radius is about 0.4 of its atom's shortest bond.", "The values with spin–orbit coupling rest on a further run, with no atom moved and the spins started along c. All the others leave it out. A small change in an actinide's spin doesn't show that the coupling matters little.", "The moments on plutonium are the spins alone, without the orbital moment, which opposes the spin and is usually as large or larger. The real moments on plutonium, and their order, may be quite different, or they may vanish.", "The nearest spins form triangles, whose three spins can't all be opposed. So a non-collinear order, which this search leaves out, may be lower."], "caution": "Some of these results are doubtful; see the notes after them.", "structure": {"cell": {"a": 5.819, "c": 7.216}, "sites": [["Ba", "1a", 0, 0, 0], ["Ba", "2d", "1/3", "2/3", 0.3179], ["Pu", "1b", 0, 0, 0.5], ["Ti", "2d", "1/3", "2/3", 0.8416], ["O", "3e", 0.5, 0, 0], ["O", "6i", 0.1756, 0.8244, 0.6833]], "relaxed_in": "r²SCAN+U (U = 1 eV on Pu and 1.4 eV on Ti)", "starting_structure": "a calculated one from the Alexandria database"}, "values": {"magnetic_order": "antiferromagnetic", "kind_of_order_is_decided_in_this_method": false, "net_moment_μB_per_formula_unit": 0.0, "site_moments_μB": {"Pu": [3.51, -3.51]}, "with_spin_orbit": {"sizes_of_spin_moments_μB": {"Pu": 3.33}}, "without_it_on_the_same_k_points": {"sizes_of_spin_moments_μB": {"Pu": 3.51}}, "list_of_orders": [{"order": "the ground state's order (spins opposed in 2/3 of the Pu–Pu pairs at 5.82 Å and all at 7.22 Å)", "energy_meV_per_magnetic_atom": -0.5}, {"order": "spins opposed in 2/3 of the Pu–Pu pairs at 5.82 Å and none at 7.22 Å", "energy_meV_per_magnetic_atom": -0.1}, {"order": "parallel spins", "energy_meV_per_magnetic_atom": 0}, {"order": "spins opposed in none of the Pu–Pu pairs at 5.82 Å and all at 7.22 Å", "energy_meV_per_magnetic_atom": 0.0}]}, "ground_state": {"method": "r²SCAN+U", "program": "dft", "energy_above_hull_meV_per_atom": 16}, "notes_on_the_results": {"notes": ["By their coarse meshes of k-points, the list's energies can be several meV off.", "The lowest orders that were compared lie within 1 meV per magnetic atom of each other, so in this method the crystal would order only below about 10 K, if at all, unless other pairs of spins couple more strongly.", "The magnetic order is undecided, since the lowest states are too close to rank with confidence. One of them has a net moment of 4.0 μB per formula unit, and the values are for another. Spins are opposed in 2/3 of the Pu–Pu pairs at 5.82 Å and in all at 7.22 Å. The spins form alternating (011) layers, 4.1 Å apart.", "This is the lowest state found from four collinear starts. The list's distances and energies, per Pu, are from rougher runs with fewer k-points, on the structure relaxed from parallel spins. With the full k-points, and relaxed only where that promised a gain, this state lies 0.4 meV per Pu below parallel spins. Relaxing this order promised next to no gain, so its structure is the one to which the parallel start relaxed. The gap depends on the order: in r²SCAN+U and on the same k-points, another state, with a net moment of 4.0 μB per formula unit, has a gap that is 0.09 eV narrower. In the rougher runs, an opposed order at 0.0 meV per Pu has a gap in r²SCAN+U that is 0.17 eV wider than parallel spins'.", "The electrons with a U may settle in several states, and this is the lowest that a search found in this cell."]}}